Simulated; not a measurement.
{"formula": "C8H8N8S2Zn", "space_group": "P-1", "property": "spin–orbit splittings at the band edges", "method": {"name": "r²SCAN with spin–orbit coupling", "program": "dft", "known_error": "In our tests on 11 semiconductors with no atom heavier than tellurium, r²SCAN's split-off energies were typically 5% under the measured ones (in Carrier and Wei, arXiv:cond-mat/0403409), while its gaps are usually too narrow, and its spin splittings have had only one test against measurement (Sakano et al., arXiv:1205.3005)."}, "notes": ["The bands, and so the gap, were made self-consistent with spin–orbit coupling, with no atom moved.", "The crystal has an inversion, which with time reversal keeps every level twofold, so no band's spins are split.", "Coordinates of k are in the reciprocal axes of the conventional cell.", "The remaining notes are on the crystal's structure and ground state.", "In a crystal of molecules, the gap in r²SCAN+rVV10 was typically 35 to 45% narrower than by G₀W₀ in our tests."], "caution": "The crystal's structure or ground state is in some doubt; see the notes after the results.", "structure": {"cell": {"a": 8.614, "b": 8.776, "c": 8.887, "alpha": 83.86, "beta": 71.33, "gamma": 92.27}, "sites": [["Zn", "2i", 0.1451, 0.2445, 0.0775], ["C", "2i", 0.0295, 0.521, 0.2362], ["C", "2i", 0.1628, 0.9649, 0.3033], ["C", "2i", 0.1939, 0.831, 0.9418], ["C", "2i", 0.2119, 0.7806, 0.517], ["C", "2i", 0.2674, 0.1675, 0.3568], ["C", "2i", 0.3997, 0.2084, 0.7564], ["C", "2i", 0.4276, 0.4237, 0.8374], ["C", "2i", 0.3817, 0.7358, 0.5122], ["N", "2i", 0.06, 0.8364, 0.9343], ["N", "2i", 0.1218, 0.4443, 0.1543], ["N", "2i", 0.1922, 0.1155, 0.2567], ["N", "2i", 0.2179, 0.9297, 0.4257], ["N", "2i", 0.2851, 0.058, 0.4619], ["N", "2i", 0.3395, 0.2846, 0.8813], ["N", "2i", 0.4618, 0.5635, 0.3058], ["N", "2i", 0.5184, 0.2981, 0.6444], ["H", "2i", 0.1012, 0.8824, 0.2555], ["H", "2i", 0.1493, 0.6967, 0.4695], ["H", "2i", 0.1397, 0.787, 0.6415], ["H", "2i", 0.3074, 0.2869, 0.3508], ["H", "2i", 0.3599, 0.0941, 0.7434], ["H", "2i", 0.4054, 0.5159, 0.9113], ["H", "2i", 0.3682, 0.6325, 0.5963], ["H", "2i", 0.4487, 0.8277, 0.5448], ["S", "2i", 0.096, 0.3751, 0.6508], ["S", "2i", 0.3767, 0.8311, 0.9533]], "relaxed_in": "r²SCAN+rVV10", "starting_structure": "a measured one from the Crystallography Open Database"}, "values": {"r²SCAN_gap_without_the_coupling_eV": 3.88, "r²SCAN_gap_with_the_coupling_eV": 3.88, "valence_top_at": "zone-boundary point k = (0.5, 0, 0)", "conduction_bottom_at": "near k = (0.52, 0.19, 0.13)", "valence_spin_splitting_meV": 0, "valence_spin_splitting_coefficient_α_eV_Å": 0, "conduction_spin_splitting_meV": 0, "conduction_spin_splitting_coefficient_α_eV_Å": 0}, "ground_state": {"method": "r²SCAN+rVV10", "program": "dft", "energy_above_hull_meV_per_atom": 228, "magnetic_order": "none"}, "notes_on_the_results": {"notes": ["Without the coupling, neither edge is a threefold level that lies clear of the other bands, so no split-off energy is given.", "The remaining notes are on the crystal's structure and ground state.", "The crystal's relaxation moved far from the starting structure.", "Its volume ends 7% smaller and its cell's c ends 11% shorter than in the measured structure from which it began. The calculation leaves out thermal and zero-point expansion."]}, "run_times": {"this_property": ["r²SCAN single point, 2 runs (54 atoms): 17 s (72 k-points) and 26 s (18 k-points) on 16 vCPUs.", "r²SCAN single point with band energies, 3 runs (54 atoms, 18 k-points): from 10 s (bands at 37 k-points) to 26 s (bands at 30 k-points) on 16 vCPUs, summing to 55 s.", "r²SCAN+SOC single point with band energies (54 atoms, 18 k-points, with a search for the band edges over many further k-points): 21 s on 16 vCPUs (AMD EPYC).", "Together these used 32 vCPU-minutes."]}}